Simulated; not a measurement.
{"formula": "Pa(PO4)F2", "space_group": "Pmmn", "property": "one free layer's structure and bands, and the energy to peel it off the crystal", "method": {"name": "r²SCAN+rVV10, with HSE06 for the gap that is marked so", "program": "dft", "known_error": "In our tests its exfoliation energies lay within the wide scatter of measurements for three crystals and 35% under the one measurement for a fourth, the gaps of 11 monolayers were on average a fifth narrower than tunnelling spectra give on a substrate (which itself narrows them), and the ionisation energies of three dichalcogenides were within 0.15 eV of the usual values on a substrate, so that with the narrow gaps their affinities came out 0.4 to 0.6 eV too large, while wide-gap BN's ionisation energy was 1.5 eV too small. Those tests were all without HSE06."}, "notes": ["X lies along the layer's a, and Y along its b.", "The layer's other figures leave out spin–orbit coupling.", "The shortest contact between the crystal's layers is O–F.", "The layer was relaxed with about 14 Å of vacuum between its images, keeping its symmetry, and wasn't tested for distortions or unstable vibrations. Its cell is converged to about 0.3% by its stress, with any steps made between relaxations in fixed cells.", "The space group and the ground state are the bulk crystal's, as are the sizes of the errors in the later notes, though their warnings about the method hold for the layer too.", "The remaining notes are on the crystal's structure and ground state.", "Few compounds of Pa have been made, so a missing competing phase is likelier than usual.", "Where empty 5f levels set the gap, that in r²SCAN+rVV10 can be far narrower than a hybrid functional's, and we haven't tested it against measurement.", "With spin–orbit coupling a gap in r²SCAN+rVV10 is usually too narrow, so it needn't be nearer the real one than the gap without."], "caution": "Some of these results are doubtful; see the notes after them.", "structure": {"free_layer": {"layer_group_in_its_standard_setting": "pmmn", "cell": {"a": 5.639, "b": 6.913, "gamma": 90.0}, "columns": ["element", "x", "y", "height_Å"], "atoms": [["Pa", 0.25, 0.25, -1.756], ["Pa", 0.75, 0.75, 1.756], ["P", 0.25, 0.75, -0.671], ["P", 0.75, 0.25, 0.671], ["O", 0.25, 0.5689, -1.548], ["O", 0.25, 0.9311, -1.548], ["O", 0.5274, 0.25, -0.221], ["O", 0.9726, 0.25, -0.221], ["O", 0.0274, 0.75, 0.221], ["O", 0.4726, 0.75, 0.221], ["O", 0.75, 0.0689, 1.548], ["O", 0.75, 0.4311, 1.548], ["F", 0.5047, 0.25, -3.189], ["F", 0.9953, 0.25, -3.189], ["F", 0.0047, 0.75, 3.189], ["F", 0.4953, 0.75, 3.189]], "relaxed_in": "r²SCAN+rVV10"}, "bulk_crystal": {"origin_choice": 2, "cell": {"a": 5.679, "b": 6.871, "c": 7.076}, "sites": [["Pa", "2a", 0.25, 0.25, 0.2501], ["P", "2b", 0.25, 0.75, 0.0894], ["O", "4e", 0.25, 0.5673, 0.2123], ["O", "4f", 0.529, 0.25, 0.0366], ["F", "4f", -0.0006, 0.25, 0.4572]], "relaxed_in": "r²SCAN+rVV10", "starting_structure": "a calculated one from the Alexandria database"}}, "values": {"exfoliation_energy_meV_per_Å2": 11.5, "exfoliation_energy_meV_per_atom": 28, "layer_band_gap_eV": 3.66, "layer_gap_is_direct": null, "layer_least_direct_gap_eV": 3.67, "layer_least_direct_gap_at": "a point 0.7 of the way from Γ to Y", "layer_band_gap_hse06_eV": 5.31, "layer_band_gap_with_spin_orbit_eV": 3.55, "layer_ionisation_energy_eV": 9.06, "layer_electron_affinity_eV": 5.4, "layer_magnetic_order": "none", "layer_thickness_between_outermost_nuclei_Å": 6.38, "layer_strain_when_freed_percent": {"least": -0.7, "greatest": 0.6}, "layer_spacing_in_the_crystal_Å": 7.08, "shortest_contact_between_layers_Å": 3.01}, "ground_state": {"method": "r²SCAN+rVV10", "program": "dft", "energy_above_hull_meV_per_atom": 0, "magnetic_order": "none"}, "notes_on_the_results": {"notes": ["The layer's gap comes out indirect, with its valence top at Y and its conduction bottom at Γ, but by under 0.1 eV, too little for the method to settle.", "In HSE06, by the DFT code, at the same positions and without spin–orbit coupling, the layer's gap is 5.31 eV, direct or nearly so. Spin–orbit coupling, which is left out, may narrow this gap, as it does those of UO₃'s forms by 0.4 to 1.0 eV (Wei et al., 2025). Without it, HSE06's gaps for four of those are 0.3 to 1.3 eV wider than the measured ones. The crystal's gap in HSE06 is 5.21 eV.", "In the DFT code's r²SCAN+rVV10, the layer's gap is 3.55 eV with spin–orbit coupling and 3.66 eV without."]}, "run_times": {"this_property": ["r²SCAN+rVV10 single point, 9 runs (16 atoms): from 15 s (4×4×4 k-mesh) to 38 s (16 k-points, cell with vacuum) on 4 vCPUs, summing to 4.0 min.", "r²SCAN+rVV10 relaxation in a fixed cell, 4 runs (16 atoms, 16 k-points, cell with vacuum): from 12 s to 15 s (both of those: 6 steps) on 16 vCPUs (AMD EPYC), summing to 53 s.", "r²SCAN+rVV10 single point with band energies, 4 runs (16 atoms, cell with vacuum): from 8 s (16 k-points, bands at 25 k-points) to 20 s (16 k-points, bands at 44 k-points) on 16 vCPUs (AMD EPYC), summing to 52 s.", "HSE06 single point with band energies (16 atoms, 12 k-points, bands at 2 k-points, cell with vacuum): 1.9 min on 32 vCPUs (AMD EPYC).", "HSE06 single point with band energies (16 atoms, 24 k-points, bands at 1 k-point): 31 s on 16 vCPUs (AMD EPYC).", "r²SCAN+rVV10+SOC single point with band energies, 2 runs (16 atoms, 12 k-points, cell with vacuum): 19 s (bands at 15 k-points) and 23 s (with a search for the band edges over many further k-points) on 16 vCPUs (AMD EPYC).", "Together these used 2.1 vCPU-hours."]}}